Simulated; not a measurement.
{"title": "In(CH₃)₃(g) → In(CH₃)₂* + CH₃*, at two bonded surface atoms (bare Al and bare As) on AlAs(110)", "sort": "dissociative adsorption", "process": "epitaxy on AlAs from the vapour, or its doping, pretreatment or contamination", "equation": "In(CH₃)₃(g) → In(CH₃)₂* + CH₃*", "surface": "AlAs(110): unreconstructed, and the face of cleavage rather than the usual one of growth. It is clean. The site is two bonded surface atoms (Al and As), which are bare. In the equation, * marks a group on the surface.", "molecules": ["trimethylindium"], "series": [{"series": "dissociative adsorption, as the crystal changes (reaction: In(CH₃)₃(g) → In(CH₃)₂* + CH₃*; face: (110); cover of the other sites: none; site: two bonded surface atoms)", "what_changes": "the crystal", "here": "AlAs, at two bonded surface atoms (bare Al and bare As)"}, {"series": "dissociative adsorption, as the reaction changes (crystal: AlAs; face: (110); cover of the other sites: none; at two bonded surface atoms (bare Al and bare As))", "what_changes": "the reaction", "here": "In(CH₃)₃(g) → In(CH₃)₂* + CH₃*"}, {"series": "dissociative adsorption, as the face changes (reaction: In(CH₃)₃(g) → In(CH₃)₂* + CH₃*; crystal: AlAs; cover of the other sites: none)", "what_changes": "the face", "here": "(110), at two bonded surface atoms (bare Al and bare As)"}], "method": {"slab": "The slab has 5 atomic layers, and was built at the bulk's r²SCAN+rVV10 lattice constants. Its lowest layer is held, as is the underside's ending of H. The top's reconstruction and cover were chosen, and weren't tested against others. For this record DFT relaxed all but the 24 held atoms of the slab's 72 (Al₃₀As₃₀H₁₂), in a periodic cell of 12.02 by 11.33 Å at 90° (1.36 nm²) that is 27.5 Å high.", "dft": "Plane-wave PAW DFT in our DFT code, with a cutoff of 510 eV (around which the plane waves fade out), a 2×2 mesh of k-points shifted from Γ by 0.5 and 0.5 of a step, Gaussian smearing of 0.02 eV and a dipole correction. Each gas is one molecule in a box, at the same cutoff. Structures were converged on r²SCAN+rVV10's own forces, to 0.03 eV/Å unless a doubt says otherwise, by our optimiser, in which a learned potential only chooses the next point. Each energy is then a single point with a search for lower electronic states, magnetic ones included. The values in HSE06-D3(BJ), rev-vdW-DF2, RPBE and ωB97M-V are such single points on r²SCAN+rVV10's structures, and not those methods' own minima or saddles. RPBE has no dispersion term, so can put a state that dispersion binds, as it does a large adsorbed molecule, far too high.", "search": "Paths were searched with the potential PET-MAD (PET-MAD-S 1.6, learned from r²SCAN without spin), with D3(BJ) added. From 2 choices of reacting atoms it relaxed 80 poses with the bonds half made, tried to climb from 16 of them to saddles, and drove the bonds from 10 other starts, and found 6 paths, repeats included. The choices were of these sorts: In(CH₃)₂ goes to the Al atom and CH₃ to the As atom; In(CH₃)₂ goes to the As atom and CH₃ to the Al atom. One of the lowest paths was then tried in DFT. A lower path, or another reaction altogether, may exist. Any barrier between the gas and the path's start wasn't searched for in DFT.", "zero_point_terms": "They are harmonic, from the vibrations of 19 atoms at and around the reacting bonds, with all the others held. Each is for r²SCAN+rVV10's own states, and needn't suit a method whose value is between others."}, "known_errors": ["This sort of step missed our check against measurements. Against 3 measured activation energies of hydrides' and HCl's sticking on Si(001) and Ge(001), with zero-point terms added and the lowest of our mechanisms for each, r²SCAN+rVV10 was off by 0.33 eV on average (98% of their mean size), and too low in each. On the same structures the error was 0.26 eV (77%) in HSE06-D3(BJ), 0.21 eV (62%) in rev-vdW-DF2, 0.19 eV (57%) in RPBE. An apparent activation energy of sticking is only a rough measure of the saddle's energy from the gas.", "In 94 random steps of this kind, a second search with two to four times the tries found a path more than 0.1 eV lower, or one with no barrier, in 6, where barriers averaged 1.0 eV. Six slower ones hadn't ended, and neither search can find a mechanism that wasn't among its routes.", "On our structures, mostly of non-metals, VASP's single points repeated 133 of r²SCAN+rVV10's barriers to 0.008 eV on average (1% of their mean size), and 159 reaction energies to 0.012 eV (1%). A finer k-mesh moved such values by under 0.01 eV on average (under 1%), and by 0.17 eV at most.", "Energies are electronic ones, extrapolated to no smearing, with no zero-point, thermal or entropy terms and no spin–orbit coupling. They hold for this slab and coverage, and the slab's size wasn't varied for this case."], "doubts": ["Some of these results are doubtful; see the notes after them."], "reacting_bonds": {"site_and_mechanism": "In(CH₃)₂ goes to the As atom and CH₃ to the Al atom", "bonds_to_form": ["In73–As4", "C74–Al8"], "bonds_to_break": ["In73–C74"]}, "outcome": "No barrier was found along this path. DFT followed it downhill to the reacted state. It starts 0.37 eV below the reactants apart, with the gas's nearest atom 3.2 Å from one of the surface's.", "values": [{"quantity": "barrier from the path's start to its end", "definition": "No saddle was found, in r²SCAN+rVV10. The other methods didn't test that.", "eV": {"r²SCAN+rVV10": 0.0}}, {"quantity": "reaction energy", "definition": "The energy of the path's end less that of the reactants apart. It's negative where the step releases energy. The product is the minimum in which this path ends, and may not be the lowest.", "eV": {"r²SCAN+rVV10": -2.07, "HSE06-D3(BJ)": -2.32, "rev-vdW-DF2": -1.83, "RPBE": -0.72, "ωB97M-V": -2.15}, "agreement": "The slab's 4 methods with dispersion agree on the sign, and span 0.49 eV, or 24% of r²SCAN+rVV10's value. RPBE, without dispersion, has the same sign as r²SCAN+rVV10.", "zero_point_term_to_add_eV": {"r²SCAN+rVV10": 0.05}}], "states": {"about": "All of these are r²SCAN+rVV10's, unless a key names another method. An atom's number is its place in the cell, and a bonded neighbour is any atom within about 1.3 times the sum of the covalent radii, which at a saddle can be a mere contact. Energies count from the surface before the step, with any arriving gas far away. A slab's gap and edges are those of the whole thin slab at its k-points, surface states and underside included, so they aren't the material's own. Those points omit Γ, so they can overstate even the slab's gap, and serve only to compare states. Where a molecule has no bound empty level, its LUMO is a state of its box. The dipole is the whole cell's, and is positive where its positive end is on top.", "in_order": [{"state": "the surface before the step", "is": "a minimum", "bonded_neighbours_Å": {"As4": "Al7 2.41, Al8 2.41, Al16 2.46", "Al8": "As5 2.41, As20 2.41, As4 2.41"}, "bader_charges_e": {"As4": -1.93, "Al8": 1.97}, "gap_eV": {"r²SCAN+rVV10": 1.86, "HSE06-D3(BJ)": 2.21}, "band_edges_from_the_vacuum_eV": {"r²SCAN+rVV10": {"highest_filled": -5.81, "lowest_empty": -3.95}, "HSE06-D3(BJ)": {"highest_filled": -6.01, "lowest_empty": -3.8}}, "dipole_e_Å": 0.06}, {"state": "the arriving gas", "is": "a molecule of InC₃H₉", "lengths_Å": {"In73–C74": 2.17}, "bonded_neighbours_Å": {"In73": "C82 2.17, C78 2.17, C74 2.17", "C74": "H76 1.09, H77 1.09, H75 1.09, In73 2.17"}, "bader_charges_e": {"In73": 1.23, "C74": -0.38}, "homo_lumo_gap_eV": {"r²SCAN+rVV10": 4.76, "HSE06-D3(BJ)": 5.4}}, {"state": "the path's start", "is": "no minimum, but the point from which DFT's free relaxation began, as the potential's search placed it", "energy_eV": -0.37, "lengths_Å": {"In73–As4": 4.16, "C74–Al8": 3.59, "In73–C74": 2.18}}, {"state": "the path's end", "is": "a minimum", "energy_eV": -2.07, "lengths_Å": {"In73–As4": 2.64, "C74–Al8": 1.96, "In73–C74": 5.07}, "bonded_neighbours_Å": {"As4": "Al7 2.42, Al16 2.46, Al8 2.55, In73 2.64", "Al8": "C74 1.96, As5 2.46, As20 2.49, As4 2.55", "In73": "C82 2.16, C78 2.16, As4 2.64", "C74": "H77 1.09, H76 1.09, H75 1.09, Al8 1.96"}, "bader_charges_e": {"As4": -1.79, "Al8": 2.19, "In73": 1.11, "C74": -0.74, "sum over the atoms from the gas": -0.4}, "gap_eV": {"r²SCAN+rVV10": 1.92, "HSE06-D3(BJ)": 2.28}, "dipole_e_Å": 0.38}]}, "structures": {"about": "Positions in Å of the reacting groups and the atoms that hold them, with the vacuum along +z. The slab is periodic in its plane, so two bonded atoms may be printed a cell apart. The minima and saddles are r²SCAN+rVV10's.", "the path's start": "As4 2.04 4.04 15.55; As5 6.04 4.01 15.53; Al7 0.03 5.20 14.88; Al8 4.05 5.22 14.90; Al16 2.03 2.80 13.41; As20 4.03 7.04 13.31; In73 3.50 5.46 19.19; C74 4.59 6.93 18.01; H75 4.91 7.71 18.71; H76 5.48 6.53 17.54; H77 3.96 7.43 17.26; C78 4.58 3.82 20.10; H79 4.93 4.15 21.08; H80 3.94 2.94 20.24; H81 5.45 3.53 19.51; C82 1.43 5.88 19.68; H83 0.76 5.45 18.93; H84 1.17 5.46 20.65; H85 1.26 6.96 19.71", "the path's end": "As4 2.03 4.13 15.28; As5 6.02 3.97 15.52; Al7 -0.11 5.17 14.84; Al8 4.14 5.56 15.42; Al16 2.02 2.76 13.23; As20 4.00 6.97 13.37; In73 1.92 1.95 16.76; C74 3.96 6.57 17.09; H75 3.92 5.89 17.94; H76 4.80 7.25 17.24; H77 3.05 7.18 17.10; C78 3.87 1.33 17.46; H79 4.14 2.01 18.28; H80 3.85 0.31 17.85; H81 4.65 1.44 16.71; C82 -0.02 1.30 17.46; H83 -0.80 1.35 16.70; H84 0.03 0.30 17.90; H85 -0.31 2.01 18.24"}, "notes_on_the_results": {"doubts": ["Off the path, the search met a minimum at -1.82 eV in r²SCAN+rVV10, in which bonds have already changed (Al1–C78 and In73–H81 formed, and In73–C78 parted). So there may be an easier way, and no value counts from it."]}, "run_times": ["relaxations with the learned potential PET-MAD and D3(BJ) (72 atoms): 16 s on 8 vCPUs (AMD EPYC).", "search for the step's paths with the learned potential PET-MAD and D3(BJ) (85 atoms): 1,920 s on 16 vCPUs (AMD EPYC).", "r²SCAN+rVV10 relaxation in our DFT code, with the learned potential PET-MAD choosing the steps, 2 runs (72 to 85 atoms): 48 to 113 s each on 16 vCPUs (AMD EPYC).", "r²SCAN+rVV10 single point in our DFT code, with a search for lower electronic states, 4 runs (72 to 85 atoms): 77 to 254 s each on 16 vCPUs (AMD EPYC, AMD EPYC 9755, Intel Xeon).", "r²SCAN+rVV10 relaxation of a molecule in our DFT code, with the learned potential PET-MAD choosing the steps (13 atoms): 17 s on 8 vCPUs (AMD EPYC).", "r²SCAN+rVV10 single point of a molecule in our DFT code, with a search for lower electronic states (13 atoms): 26 s on 8 vCPUs (AMD EPYC).", "r²SCAN+rVV10 search for saddles and their ends in our DFT code, with the learned potential PET-MAD choosing the steps (85 atoms): 453 s on 16 vCPUs (AMD EPYC).", "rev-vdW-DF2 single point of a molecule in our DFT code, with a search for lower electronic states (13 atoms): 21 s on 8 vCPUs (AMD EPYC).", "RPBE single point of a molecule in our DFT code, with a search for lower electronic states (13 atoms): 12 s on 8 vCPUs (AMD EPYC).", "HSE06-D3(BJ) single point of a molecule in our DFT code, with a search for lower electronic states (13 atoms): 28 s on 8 vCPUs (AMD EPYC).", "ωB97M-V single point of a molecule in our DFT code, with a search for lower electronic states (13 atoms): 71 s on 8 vCPUs (AMD EPYC).", "rev-vdW-DF2 single point in our DFT code, with a search for lower electronic states (72 atoms): 54 s on 16 vCPUs (AMD EPYC).", "RPBE single point in our DFT code, with a search for lower electronic states (72 atoms): 41 s on 16 vCPUs (AMD EPYC).", "HSE06-D3(BJ) single point in our DFT code, with a search for lower electronic states (72 atoms): 22 s on one H200.", "ωB97M-V single point in our DFT code, with a search for lower electronic states (72 atoms): 50 s on one H200.", "rev-vdW-DF2 single points on 2 structures in our DFT code, with a search for lower electronic states (85 atoms): 236 s on 16 vCPUs (Intel Xeon).", "RPBE single points on 2 structures in our DFT code, with a search for lower electronic states (85 atoms): 170 s on 16 vCPUs (Intel Xeon).", "HSE06-D3(BJ) single points on 2 structures in our DFT code, with a search for lower electronic states (85 atoms): 1,164 s on 16 vCPUs (AMD EPYC).", "ωB97M-V single points on 2 structures in our DFT code, with a search for lower electronic states (85 atoms): 8,754 s on 16 vCPUs (AMD EPYC 9755).", "r²SCAN+rVV10 force constants by finite differences in our DFT code, 3 runs (72 to 85 atoms): 349 to 3,205 s each on 16 vCPUs (AMD EPYC, Intel Xeon).", "r²SCAN+rVV10 force constants by finite differences in our DFT code (13 atoms): 400 s on 8 vCPUs (AMD EPYC)."]}